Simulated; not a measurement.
{"formula": "BeSiAs2", "space_group": "I-42d", "property": "phonon spectrum", "method": {"name": "harmonic phonons by finite displacements in r²SCAN", "program": "The DFT code for the forces and phonopy 4.13 for the interpolation, with our own scripts for the force constants and sums", "known_error": "In our tests of r²SCAN on insulators without moments, the highest optical frequency at Γ, without any longitudinal shift, was typically 1.3% from the measured one (91 crystals) and the entropy at 298 K 1.2% (62), with nine in ten within about 6 and 4%, but one soft polar mode was 30% too low."}, "notes": ["The force constants are from frozen waves at 4 distinct wavevectors, on a superlattice that is at least 10 Å across.", "The LO–TO splitting is from Born charges and ε∞ found by perturbation theory with r²SCAN.", "The sums over the modes are given whether or not the crystal survives to each temperature, and leave out anharmonicity and thermal expansion.", "An instability between the calculated wavevectors could be missed, as could a weak one to a uniform strain.", "The Debye temperature is that of a Debye spectrum with the same mean frequency, and can lie far from the usual one, which rests on the sound waves.", "The dispersion's lines are in the reciprocal axes of the conventional cell, and run from Γ up to the wave that doubles the primitive cell. A point with * is interpolated, which is least sure for the lowest branches, and can make a real mode imaginary. At ζ = 0 the longitudinal modes have their shift for that direction.", "Wavevectors q are in the reciprocal axes of the conventional cell.", "The remaining notes are on the crystal's structure and ground state.", "The gap in r²SCAN is typically 20 to 30% too narrow, by our tests."], "structure": {"cell": {"a": 5.334, "c": 10.646}, "sites": [["Be", "4a", 0, 0, 0], ["Si", "4b", 0, 0, 0.5], ["As", "8d", 0.2331, 0.25, 0.125]], "relaxed_in": "r²SCAN", "starting_structure": "a calculated one from the Materials Project"}, "values": {"has_imaginary_modes": false, "highest_frequency_cm-1": 555, "optical_frequencies_at_gamma_cm-1": [129, 129, 162, 162, 172, 174, 205, 207, 236, 382, 389, 389, 395, 409, 409, 490, 490, 518, 518, 530, 555], "frequencies_at_zone_boundary_cm-1": {"q = (1/2, 1/2, 0)": [94, 94, 95, 95, 114, 114, 157, 157, 195, 195, 233, 233, 397, 397, 404, 404, 414, 414, 504, 504, 514, 514, 540, 540], "q = (1/2, 0, 1/2)": [102, 114, 121, 130, 139, 140, 165, 173, 175, 183, 199, 214, 383, 387, 388, 403, 408, 419, 497, 504, 507, 513, 514, 525], "q = (0, 0, 1)": [104, 104, 106, 106, 129, 129, 134, 134, 169, 169, 236, 236, 384, 384, 392, 392, 418, 418, 490, 490, 543, 543, 547, 547]}, "dispersion_cm-1": {"(ζ, 0, 0)": {"ζ = 0": [0, 0, 0, 129, 129, 162, 163, 172, 175, 205, 207, 236, 382, 389, 389, 395, 409, 415, 490, 491, 518, 530, 530, 555], "ζ = 1/4*": [58, 68, 85, 138, 139, 144, 147, 176, 178, 201, 206, 227, 380, 389, 391, 394, 410, 417, 492, 495, 513, 522, 528, 535], "ζ = 1/2*": [107, 110, 117, 118, 151, 158, 163, 165, 167, 185, 199, 212, 382, 388, 388, 403, 409, 421, 494, 505, 506, 513, 514, 527], "ζ = 3/4*": [110, 112, 120, 123, 131, 132, 144, 148, 173, 174, 220, 226, 385, 388, 388, 391, 419, 422, 492, 496, 525, 532, 532, 536], "ζ = 1": [104, 104, 106, 106, 129, 129, 134, 134, 169, 169, 236, 236, 384, 384, 392, 392, 418, 418, 490, 490, 543, 543, 547, 547]}, "(ζ, ζ, 0)": {"ζ = 0": [0, 0, 0, 129, 129, 162, 163, 172, 175, 205, 207, 236, 382, 389, 389, 395, 409, 415, 490, 491, 518, 530, 530, 555], "ζ = 1/8*": [36, 44, 68, 129, 142, 148, 150, 175, 176, 205, 209, 231, 381, 389, 391, 393, 410, 415, 491, 493, 517, 524, 528, 545], "ζ = 1/4*": [67, 89, 120, 125, 125, 130, 149, 159, 176, 206, 219, 224, 384, 391, 394, 396, 415, 415, 494, 500, 517, 520, 523, 530], "ζ = 3/8*": [91, 104, 106, 114, 115, 124, 128, 173, 178, 202, 229, 229, 391, 395, 397, 405, 411, 417, 498, 507, 513, 516, 532, 533], "ζ = 1/2": [94, 94, 95, 95, 114, 114, 157, 157, 195, 195, 233, 233, 397, 397, 404, 404, 414, 414, 504, 504, 514, 514, 540, 540]}, "(0, 0, ζ)": {"ζ = 0": [0, 0, 0, 129, 129, 162, 162, 174, 175, 205, 207, 236, 389, 389, 389, 395, 409, 409, 490, 490, 518, 518, 543, 555], "ζ = 1/4*": [29, 29, 47, 128, 128, 158, 158, 164, 167, 213, 213, 232, 387, 387, 389, 394, 412, 412, 492, 492, 520, 520, 543, 555], "ζ = 1/2*": [57, 57, 92, 126, 126, 147, 147, 148, 154, 216, 223, 229, 384, 384, 390, 394, 416, 416, 493, 493, 528, 528, 544, 553], "ζ = 3/4*": [84, 84, 119, 119, 132, 135, 135, 136, 142, 197, 232, 235, 384, 384, 391, 393, 418, 418, 491, 491, 539, 539, 545, 550], "ζ = 1": [104, 104, 106, 106, 129, 129, 134, 134, 169, 169, 236, 236, 384, 384, 392, 392, 418, 418, 490, 490, 543, 543, 547, 547]}}, "density_of_states": {"bin_width_cm-1": 40, "percent_of_modes": [0, 2, 12, 17, 8, 11, 0, 0, 0, 15, 10, 0, 15, 10]}, "mean_frequency_cm-1": 304, "mean_frequency_by_element_cm-1": {"Be": 489, "Si": 354, "As": 186}, "debye_temperature_of_the_mean_frequency_K": 583, "widest_gap_cm-1": 144, "branch_groups": [{"branches": 12, "range_cm-1": [0, 236], "kinetic_energy_percent": {"As": 88}}, {"branches": 6, "range_cm-1": [380, 423], "kinetic_energy_percent": {"Si": 80, "As": 18}}, {"branches": 6, "range_cm-1": [490, 555], "kinetic_energy_percent": {"Be": 92}}], "zero_point_energy_meV_per_atom": 56.5, "vibrational_free_energy_meV_per_atom": {"50 K": 56, "100 K": 54, "200 K": 44, "298 K": 24, "600 K": -72, "1000 K": -257}, "vibrational_entropy_J_per_K_mol_atoms": {"50 K": 1.5, "100 K": 5.9, "200 K": 14.9, "298 K": 22.4, "600 K": 37.9, "1000 K": 50.2}, "isochoric_heat_capacity_J_per_K_mol_atoms": {"50 K": 3.7, "100 K": 9.4, "200 K": 16.7, "298 K": 20.3, "600 K": 23.6, "1000 K": 24.4}, "isochoric_specific_heat_at_298_K_J_per_g_K": 0.435, "mean_on_site_force_constant_N_per_m": {"Be": 132, "Si": 227, "As": 198}, "rms_displacement_along_one_axis_at_298_K_Å": {"Be": 0.091, "Si": 0.076, "As": 0.075}, "rms_displacement_along_one_axis_at_0_K_Å": {"Be": 0.066, "Si": 0.046, "As": 0.039}, "rms_displacement_by_axis_at_298_K_Å": {"Be": {"c": 0.091, "perpendicular to c": 0.09}, "Si": {"c": 0.076, "perpendicular to c": 0.076}, "As": {"c": 0.075, "perpendicular to c": 0.075}}}, "ground_state": {"method": "r²SCAN", "program": "dft", "energy_above_hull_meV_per_atom": 0, "magnetic_order": "none"}, "notes_on_the_results": {"notes": ["The optical frequencies at Γ are without the shift of the longitudinal modes, which takes none above the highest.", "The zone's boundary is listed only where a wave doubles the cell. The softest mode there has 82% of its kinetic energy on As and 14% on Si."]}, "run_times": {"this_property": ["r²SCAN single point, 9 runs (8 atoms, 128 k-points): 7 to 17 s each on 4 vCPUs (AMD EPYC), summing to 2.0 min.", "r²SCAN single point, 23 runs (16 atoms, 64 k-points): 9 to 27 s each on 16 vCPUs, summing to 4.8 min.", "r²SCAN DFPT permittivity and Born charges with their ground state (8 atoms, 147 k-points, 147-point k-mesh for the density and further k-points of its own for the field's response): 14 s on 16 vCPUs (AMD EPYC).", "phonopy, phonon spectrum and thermal properties from given force constants (8 atoms): 2 s on 4 vCPUs (Intel Xeon).", "phonopy, phonon density of states from given force constants (8 atoms): 2 s on 4 vCPUs (Intel Xeon).", "phonopy, phonon dispersion from given force constants (8 atoms): 1 s on 4 vCPUs (Intel Xeon).", "Together these used 88 vCPU-minutes."]}}